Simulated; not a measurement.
{"series": "XPS lines: N in place of O, in a stack of orthorhombic Hf₀.₅Zr₀.₅O₂ between W(001) electrodes with 6.0 more O per nm², by its depth", "what_changes": "its depth. The atom with the hole differs too, as each member says", "about": "These values are gathered from the members' own records, and the series may have further members that aren't given here. A pair of members is compared in the methods that have both. The methods disagree on it if two put it in opposite orders, each by more than any stated margin, and it's otherwise too close to tell if one is within that margin. Signs are counted likewise. A percentage is null where the mean size is within the margin. Agreement between methods doesn't show that they're right.", "quantities": [{"quantity": "the added atom's N 1s binding energy from the Fermi level, in eV", "methods_and_checks": ["XPS binding energies by ΔSCF in VASP 6.6.1, with plane waves to 420 eV and PAW potentials, in the meta-GGA r²SCAN, the meta-GGA LAK and the GGA PBEsol, each self-consistent. A binding energy is the total energy with one core electron taken from one atom, less the ground state's, with the atoms held. The valence electrons relax about the hole. The hole is spherical and has no spin, and the other core electrons are frozen, so there are no multiplets, spin–orbit splittings, satellites or widths. The structures were relaxed beforehand in our DFT code's r²SCAN. The runs have the one k-point (¼, ¼, 0), 0.2 eV of Gaussian smearing and no spin. The electron goes to the Fermi level, so the cell stays neutral. The hole's periodic images are removed by this study's own model of a Gaussian charge between grounded plates, with the oxide's calculated optical permittivity. The metal's electrons screen the hole, partly on its own atom, whose gain is counted in the bands within about 1 eV of the Fermi level. Holes are made only in the metal and within about 5.5 Å of it, since in so small a cell a further one and its images can pull the oxide's conduction band down to the Fermi level. The defect has the lowest form that a search found near its site, from starts that were built by rule or proposed by learned potentials. It's named as it was built, and its bonds show what it became. Only a few of the added and near atoms have a hole. Most near ones were picked for a bond to an added atom or for the largest change of their potential in our DFT code, so they aren't typical. The Fermi level sets its charge. Its own images are removed by that model too, with the static permittivity and a charge that is fitted to the far atoms' levels. Each binding energy is calculated as a difference from the same line in a gas, and put on an absolute scale by the measured N 1s at 405.56 eV in NH₃ (as given in Huang, J. Chem. Theory Comput., 20, 7990, 2024). A shift uses no measured value. Against measurements, this study's HSE06 values (r²SCAN's at metals) were off on average by 0.32 eV (28.4%) in 55 shifts of atoms at interfaces or defects (with the right sign in 50 of the 51 of 0.3 eV or more), 0.33 eV (12.1%) in 16 shifts between layers (with the right sign in 16 of the 16 of 0.3 eV or more) and 0.42 eV (42% of a typical shift of 1 eV) in 38 lines counted from another element's or from a metal's Fermi level. Our marks are 25% with nine right signs in ten for each of the first two groups, and 0.5 eV for the third. By those, the first misses. Without GeO₂'s values, whose miss led us to change Ge's PAW file, the first group was 0.29 eV (26.6%) off, and the first misses. 49 more measured values have no calculated one. A measured peak's assignment to a bonding is itself often inferred, and some were measured on another shell, as Ga's and Ge's 3d. As a test of the frozen core, HSE06's shifts between gas molecules were set against all-electron ΔSCF in PySCF: N 1s was, on average over 5 shifts, 0.07 eV (2%) off. Each value is one atom's, in one small model, and atoms of one bonding differ by a few tenths of an eV in a glass. The core is frozen but for the hole."], "members": [{"member": "N in place of O (built at O83), in the electrode's outer plane at interface 1: N275, added, with bonds to four W", "note": "With the defect, N275 lies 2.3 Å from the site of O83, on which it was put; 8 bonds beyond the defect's own atoms have formed or broken, so the changes include a rearrangement of the stack.", "r²SCAN": 397.51, "LAK": 397.41, "PBEsol": 397.8}, {"member": "N in place of O (built at O250), 1.3 Å outside the electrode's outer plane at interface 2: N275, added, with bonds to two W and one Hf", "r²SCAN": 396.06, "LAK": 395.92, "PBEsol": 396.4}], "agreement": {"margin": 0.1, "all methods": {"on_each_member's_sign": {"agree": 2, "disagree": 0}, "on_each_pair's_order": {"agree": 1, "disagree": 0}}, "LAK against r²SCAN": {"on_each_member's_sign": {"agree": 2, "disagree": 0}, "on_each_pair's_order": {"agree": 1, "disagree": 0}, "mean_difference": -0.12, "mean_absolute_difference_as_percent_of_the_mean_size": 0.0, "mean_absolute_difference_in_changes_between_members_as_percent_of_their_mean_size": 2.8}, "PBEsol against r²SCAN": {"on_each_member's_sign": {"agree": 2, "disagree": 0}, "on_each_pair's_order": {"agree": 1, "disagree": 0}, "mean_difference": 0.315, "mean_absolute_difference_as_percent_of_the_mean_size": 0.1, "mean_absolute_difference_in_changes_between_members_as_percent_of_their_mean_size": 3.4}}}, {"quantity": "the change that the defect makes in an atom's O 1s binding energy, in eV", "methods_and_checks": ["XPS binding energies by ΔSCF in VASP 6.6.1, with plane waves to 420 eV and PAW potentials, in the meta-GGA r²SCAN, the meta-GGA LAK and the GGA PBEsol, each self-consistent. A binding energy is the total energy with one core electron taken from one atom, less the ground state's, with the atoms held. The valence electrons relax about the hole. The hole is spherical and has no spin, and the other core electrons are frozen, so there are no multiplets, spin–orbit splittings, satellites or widths. The structures were relaxed beforehand in our DFT code's r²SCAN. The runs have the one k-point (¼, ¼, 0), 0.2 eV of Gaussian smearing and no spin. The electron goes to the Fermi level, so the cell stays neutral. The hole's periodic images are removed by this study's own model of a Gaussian charge between grounded plates, with the oxide's calculated optical permittivity. The metal's electrons screen the hole, partly on its own atom, whose gain is counted in the bands within about 1 eV of the Fermi level. Holes are made only in the metal and within about 5.5 Å of it, since in so small a cell a further one and its images can pull the oxide's conduction band down to the Fermi level. The defect has the lowest form that a search found near its site, from starts that were built by rule or proposed by learned potentials. It's named as it was built, and its bonds show what it became. Only a few of the added and near atoms have a hole. Most near ones were picked for a bond to an added atom or for the largest change of their potential in our DFT code, so they aren't typical. The Fermi level sets its charge. Its own images are removed by that model too, with the static permittivity and a charge that is fitted to the far atoms' levels. Each binding energy is calculated as a difference from the same line in a gas, and put on an absolute scale by the measured O 1s at 539.9 eV in H₂O (as given in Huang, J. Chem. Theory Comput., 20, 7990, 2024). A shift uses no measured value. Against measurements, this study's HSE06 values (r²SCAN's at metals) were off on average by 0.32 eV (28.4%) in 55 shifts of atoms at interfaces or defects (with the right sign in 50 of the 51 of 0.3 eV or more), 0.33 eV (12.1%) in 16 shifts between layers (with the right sign in 16 of the 16 of 0.3 eV or more) and 0.42 eV (42% of a typical shift of 1 eV) in 38 lines counted from another element's or from a metal's Fermi level. Our marks are 25% with nine right signs in ten for each of the first two groups, and 0.5 eV for the third. By those, the first misses. Without GeO₂'s values, whose miss led us to change Ge's PAW file, the first group was 0.29 eV (26.6%) off, and the first misses. 49 more measured values have no calculated one. A measured peak's assignment to a bonding is itself often inferred, and some were measured on another shell, as Ga's and Ge's 3d. Of the shifts in the first two groups, O's 12 were 0.50 eV (32.1%) off. As a test of the frozen core, HSE06's shifts between gas molecules were set against all-electron ΔSCF in PySCF: O 1s was, on average over 15 shifts, 0.02 eV (1%) off. Each value is one atom's, in one small model, and atoms of one bonding differ by a few tenths of an eV in a glass. The core is frozen but for the hole."], "members": [{"member": "N in place of O (built at O83), in the electrode's outer plane at interface 1: O85, 3.1 Å from the defect's centre, with bonds to two Zr and one W", "note": "With the defect, N275 lies 2.3 Å from the site of O83, on which it was put; 8 bonds beyond the defect's own atoms have formed or broken, so the changes include a rearrangement of the stack.", "r²SCAN": 0.7, "LAK": 0.73, "PBEsol": 0.6}, {"member": "N in place of O (built at O250), 1.3 Å outside the electrode's outer plane at interface 2: O270, 2.9 Å from the defect's centre, with bonds to two W and one Hf", "r²SCAN": -0.13, "LAK": -0.14, "PBEsol": -0.12}], "agreement": {"margin": 0.1, "all methods": {"on_each_member's_sign": {"agree": 2, "disagree": 0}, "on_each_pair's_order": {"agree": 1, "disagree": 0}}, "LAK against r²SCAN": {"on_each_member's_sign": {"agree": 2, "disagree": 0}, "on_each_pair's_order": {"agree": 1, "disagree": 0}, "mean_difference": 0.01, "mean_absolute_difference_as_percent_of_the_mean_size": 4.8, "mean_absolute_difference_in_changes_between_members_as_percent_of_their_mean_size": 4.8}, "PBEsol against r²SCAN": {"on_each_member's_sign": {"agree": 2, "disagree": 0}, "on_each_pair's_order": {"agree": 1, "disagree": 0}, "mean_difference": -0.045, "mean_absolute_difference_as_percent_of_the_mean_size": 13.3, "mean_absolute_difference_in_changes_between_members_as_percent_of_their_mean_size": 13.3}}}, {"quantity": "the change that the defect makes in an atom's W 4f binding energy, in eV", "methods_and_checks": ["XPS binding energies by ΔSCF in VASP 6.6.1, with plane waves to 420 eV and PAW potentials, in the meta-GGA r²SCAN, the meta-GGA LAK and the GGA PBEsol, each self-consistent. A binding energy is the total energy with one core electron taken from one atom, less the ground state's, with the atoms held. The valence electrons relax about the hole. The hole is spherical and has no spin, and the other core electrons are frozen, so there are no multiplets, spin–orbit splittings, satellites or widths. The structures were relaxed beforehand in our DFT code's r²SCAN. The runs have the one k-point (¼, ¼, 0), 0.2 eV of Gaussian smearing and no spin. The electron goes to the Fermi level, so the cell stays neutral. The hole's periodic images are removed by this study's own model of a Gaussian charge between grounded plates, with the oxide's calculated optical permittivity. The metal's electrons screen the hole, partly on its own atom, whose gain is counted in the bands within about 1 eV of the Fermi level. Holes are made only in the metal and within about 5.5 Å of it, since in so small a cell a further one and its images can pull the oxide's conduction band down to the Fermi level. The defect has the lowest form that a search found near its site, from starts that were built by rule or proposed by learned potentials. It's named as it was built, and its bonds show what it became. Only a few of the added and near atoms have a hole. Most near ones were picked for a bond to an added atom or for the largest change of their potential in our DFT code, so they aren't typical. The Fermi level sets its charge. Its own images are removed by that model too, with the static permittivity and a charge that is fitted to the far atoms' levels. Each binding energy is calculated as a difference from the same line in a gas, and put on an absolute scale by the measured W 4f₇/₂ at 37.92 eV in W(CO)₆ (as given in Chen, Lawrence Berkeley Laboratory preprint LBL-11443, 1980). A shift uses no measured value. Against measurements, this study's HSE06 values (r²SCAN's at metals) were off on average by 0.32 eV (28.4%) in 55 shifts of atoms at interfaces or defects (with the right sign in 50 of the 51 of 0.3 eV or more), 0.33 eV (12.1%) in 16 shifts between layers (with the right sign in 16 of the 16 of 0.3 eV or more) and 0.42 eV (42% of a typical shift of 1 eV) in 38 lines counted from another element's or from a metal's Fermi level. Our marks are 25% with nine right signs in ten for each of the first two groups, and 0.5 eV for the third. By those, the first misses. Without GeO₂'s values, whose miss led us to change Ge's PAW file, the first group was 0.29 eV (26.6%) off, and the first misses. 49 more measured values have no calculated one. A measured peak's assignment to a bonding is itself often inferred, and some were measured on another shell, as Ga's and Ge's 3d. Of the shifts in the first two groups, W's 3 were 0.08 eV (22%) off, too small. As a test of the frozen core, HSE06's shifts between gas molecules were set against all-electron ΔSCF in PySCF: W 4f was, in one shift, 0.20 eV (5%) too large. Each value is one atom's, in one small model, and atoms of one bonding differ by a few tenths of an eV in a glass. The core is frozen but for the hole."], "members": [{"member": "N in place of O (built at O83), in the electrode's outer plane at interface 1: W67, bonded to the added N, with bonds to six W, one N and one O", "note": "With the defect, N275 lies 2.3 Å from the site of O83, on which it was put; 8 bonds beyond the defect's own atoms have formed or broken, so the changes include a rearrangement of the stack.", "r²SCAN": -0.2, "LAK": -0.18, "PBEsol": -0.25}, {"member": "N in place of O (built at O250), 1.3 Å outside the electrode's outer plane at interface 2: W5, bonded to the added N, with bonds to six W, one N and one O", "r²SCAN": -0.1, "LAK": -0.09, "PBEsol": -0.1}], "agreement": {"margin": 0.1, "all methods": {"on_each_member's_sign": {"agree": 1, "disagree": 0, "too_close_to_tell": 1}, "on_each_pair's_order": {"agree": 0, "disagree": 0, "too_close_to_tell": 1}}, "LAK against r²SCAN": {"on_each_member's_sign": {"agree": 1, "disagree": 0, "too_close_to_tell": 1}, "on_each_pair's_order": {"agree": 0, "disagree": 0, "too_close_to_tell": 1}, "mean_difference": 0.015, "mean_absolute_difference_as_percent_of_the_mean_size": 10.0, "mean_absolute_difference_in_changes_between_members_as_percent_of_their_mean_size": null}, "PBEsol against r²SCAN": {"on_each_member's_sign": {"agree": 1, "disagree": 0, "too_close_to_tell": 1}, "on_each_pair's_order": {"agree": 0, "disagree": 0, "too_close_to_tell": 1}, "mean_difference": -0.025, "mean_absolute_difference_as_percent_of_the_mean_size": 16.7, "mean_absolute_difference_in_changes_between_members_as_percent_of_their_mean_size": null}}}]}